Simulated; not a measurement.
{"formula": "TaFe2Pd8", "space_group": "C2/m", "property": "electric field gradients and quadrupole couplings", "method": {"name": "r²SCAN", "program": "our DFT code", "known_error": "In our tests on 74 crystals, none a known magnet or with a U, 83 quadrupole couplings lay typically 10% from the measured ones, but small ones can be far off, and in four salts with nearly degenerate d orbitals Fe's Mössbauer splittings were mostly 1.6 to 3 times too large."}, "notes": ["The gradients are for atoms at rest. Vzz is the tensor's principal value of largest size. A coupling is the size of eQVzz/h, for the isotope's tabulated quadrupole moment Q (Stone, IAEA, INDC(NDS)-0833, 2021). A site's number counts its element's sites in the structure's order.", "Spin–orbit coupling is left out, which can move the gradients at and beside Ta. In our tests it moved some heavy elements' by next to nothing, and Bi's in Bi₂Se₃ by over half.", "The gradients are those of the magnetic state, whose order, uneven filling of the orbitals or slight distortion can give a site a gradient or an asymmetry that the structure's symmetry forbids. Where it makes a site's atoms differ, the largest is given. An NQR line leaves out the hyperfine field of that order, which would split it.", "The remaining notes are on the crystal's structure and ground state.", "r²SCAN puts the magnetic metals Cr, Fe and Co too low in energy beside many of their compounds, so one that has been made can seem unstable, most of all where that element is among its competing phases.", "r²SCAN can give a metal moments that are too large, or that the real one lacks, and can choose the wrong order."], "caution": "Some of these results are doubtful; see the notes after them.", "structure": {"cell": {"a": 13.829, "b": 3.947, "c": 6.235, "beta": 108.06}, "sites": [["Ta", "2a", 0, 0, 0], ["Fe", "4i", 0.2796, 0, 0.3519], ["Pd", "4i", 0.1034, 0, 0.4548], ["Pd", "4i", 0.1806, 0, 0.9189], ["Pd", "4i", 0.3581, 0, 0.8076], ["Pd", "4i", 0.4575, 0, 0.2694]], "relaxed_in": "r²SCAN", "starting_structure": "a calculated one from the Alexandria database"}, "values": {"sites": {"Ta": {"Vzz_1e21_V_per_m2": -3.41, "asymmetry": 0.27, "isotope": "181Ta", "quadrupole_coupling_size_MHz": 262, "highest_NQR_line_MHz": 55.6}, "Fe": {"Vzz_1e21_V_per_m2": 0.83, "asymmetry": 0.87}, "Pd1": {"Vzz_1e21_V_per_m2": 3.62, "asymmetry": 0.41, "Vzz_axis": "at 49° to its shortest bond (to Fe)", "isotope": "105Pd", "quadrupole_coupling_size_MHz": 57.8, "highest_NQR_line_MHz": 16.8}, "Pd2": {"Vzz_1e21_V_per_m2": -2.89, "asymmetry": 0.99, "isotope": "105Pd", "quadrupole_coupling_size_MHz": 46.1, "highest_NQR_line_MHz": 12.2}, "Pd3": {"Vzz_1e21_V_per_m2": -8.18, "asymmetry": 0.51, "Vzz_axis": "at 44° to its shortest bond (to Fe)", "isotope": "105Pd", "quadrupole_coupling_size_MHz": 131, "highest_NQR_line_MHz": 37.4}, "Pd4": {"Vzz_1e21_V_per_m2": -4.93, "asymmetry": 0.2, "Vzz_axis": "at 46° to its shortest bond (to Fe)", "isotope": "105Pd", "quadrupole_coupling_size_MHz": 78.7, "highest_NQR_line_MHz": 23.4}}}, "ground_state": {"method": "r²SCAN", "program": "our DFT code", "energy_above_hull_meV_per_atom": 38, "magnetic_order": "ferromagnetic"}, "notes_on_the_results": {"notes": ["By Löwdin's projections, Pd1's d orbitals hold 9.33 electrons, and dxy + dx²−y² − (dxz + dyz)/2 − dz² is +0.04, with z along the axis of Vzz; Pd3's d orbitals hold 9.32 electrons, and dxy + dx²−y² − (dxz + dyz)/2 − dz² is −0.07, with z along the axis of Vzz; Pd4's d orbitals hold 9.29 electrons, and dxy + dx²−y² − (dxz + dyz)/2 − dz² is −0.06, with z along the axis of Vzz. These counts move charge from anions to cations, so they compare only between sites with like neighbours, and to about 0.03 electron. A positive imbalance makes Vzz more positive, but uneven p orbitals, which aren't counted, often outweigh it.", "The gradient at Pd1, Pd2, Pd3 and Pd4 is what is left of large parts that cancel. In our repeats of gradients over 0.3 × 10²¹ V/m² that passed our other checks, our DFT code's and VASP's sizes differed by over a quarter at 3 of 36 sites of Pd and 12 of 55 of Pt.", "At Ta and Fe, a coarser mesh of k-points may change the gradient by up to a quarter, or by 0.04 × 10²¹ V/m² where it is small.", "Where the asymmetry is near 1, Vzz's sign and axis say little."]}, "run_times": {"this_property": ["Our DFT code, r²SCAN single point with electric field gradients, 2 runs (11 atoms, spin-polarised): 55 s (600 k-points) and 80 s (1,250 k-points) on 16 vCPUs.", "Our DFT code, r²SCAN single point (11 atoms, 640 k-points, spin-polarised): 1.9 min on 16 vCPUs (Intel Xeon).", "Together these used 67 vCPU-minutes."]}}